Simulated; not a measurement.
{"material": "Hf₅Ga₃ on GaN(0001)", "family": "contacts to nitride semiconductors", "design": {"semiconductor": "GaN", "face": "(0001)", "contact": "Hf5Ga3"}, "name": "Hf₅Ga₃ on GaN(0001)", "semiconductor": "GaN", "semiconductor_face": "(0001)", "contact": "Hf5Ga3", "contact_structure": "relaxed from COD 1523286", "contact_space_group": "P6_3/mcm", "spin": "none, so any magnetic order is left out", "terminating_element": null, "segregated_element": null, "method": "Periodic cells of alternating semiconductor and contact, each with two interfaces and its own orientation of the contact, which takes the strain. The learned potential PET-MAD chose each cell's endings and arrangement. Our DFT code then relaxed all but the semiconductor's middle in r²SCAN (PAW, 480 eV). A barrier joins r²SCAN's Fermi level to the bulk's HSE06 band edges through the electrostatic potential in that middle, with spin–orbit coupling in the valence edge. It is the named face's, and the interface energy is the mean of that face's and the opposite one's. The interface energy is against the bulk semiconductor and the strained contact, whose strain energy is the learned potential's, at the chemical potentials given, which are in the middle of any range that is left free, and against the pure element for any added atoms. That with no reservoir has each cell at the potentials that favour it least, of those that the two crystals allow. A relaxation has settled once its forces are under 0.12 eV/Å and the next step promises under 0.03 eV, or once they are under 0.35 eV/Å and two steps have gained under 0.03 eV.", "check_against_measurements": {"summary": "This method failed its comparison with measurements on such contacts. Against published electron barriers of 13 contacts on GaN and AlN, it was 1.16 eV off (root mean square), though studies of n-type and p-type layers differ by more than that among themselves. Within one study, the difference between two contacts was 1.00 eV off, which is worse than the 0.42 eV of predicting none. AlGaN₂, BN, most compounds and interface energies are unchecked. That comparison came before the search was made to favour stoichiometric faces, and a rerun of most of its cases was still worse than predicting none. The calculated gaps of GaN and AlN are 3.15 and 5.61 eV, against a measured 3.43 (Liu et al., MRS Proceedings) and 6.02 (Physical Review B 82, 075208, 2010). So these values are this method's, and aren't known to be a real contact's.", "properties": {}}, "notes": ["on this polar face the barrier is rough, as the potential's slope in the semiconductor's middle is followed in a straight line to the face", "every interface is clean and at 0 K; the search lets the outer 3 to 4 Å of each crystal mix, which for a reactive metal can take up most or all of the contact, as that may be only 11 Å thick", "the search is short and can miss the lowest arrangement, and the barriers have no image lowering or band bending", "the k-mesh is shifted to leave out the zone's centre, so states at a band's very edge aren't sampled; a negative barrier means that the Fermi level lies in the band, and its size is rough", "VASP supplied the band edges' small steps from the k-mesh to the true extrema, and the spin–orbit shift", "in choosing the cells, any more or less N than a stoichiometric face has was priced at whichever end of the semiconductor's range of chemical potentials favours it least", "the search could add or remove outer atoms, so the element that meets the contact needn't be the one that usually ends this face"], "caution": "Some of these results are doubtful; see the notes after them.", "electron_barrier_eV": 0.66, "hole_barrier_eV": 2.49, "hse06_band_gap_eV": 3.15, "interface_energy_J_per_m2": 0.25, "interface_energy_with_no_reservoir_J_per_m2": 0.81, "values_are": "means over the cells", "cells_without_a_result": 0, "barrier_standard_error_eV": 0.27, "barrier_standard_error_is": "from the 0.27 eV by which such a contact's cells usually scatter", "chemical_potentials_against_the_elements_eV": {"Ga": -0.65, "N": -0.65, "Hf": -0.43}, "cells": [{"contact_face": "(0001)", "contact_strains_percent": [6.0, 6.0], "area_angstrom2": 61.6, "formula": "Ga75Hf31N63", "electron_barrier_eV": 0.66, "hole_barrier_eV": 2.49, "interface_energy_J_per_m2": 0.25, "rough_electron_barrier_at_the_opposite_face_eV": 0.85, "depth_of_the_deepest_atom_whose_bonding_differs_from_the_bulks_angstrom": 5.1, "k_mesh": [4, 4, 1], "largest_force_eV_per_angstrom": 0.107, "relaxation_settled": true, "thickest_mixed_layer_angstrom": 2.1, "contact_atoms": 49, "contact_atoms_over_3.6_angstrom_from_the_semiconductors": 29, "structure_from_the_learned_potential": {"lattice_angstrom": [[-1.594, 8.284, 0.0], [-6.377, -5.523, 0.0], [3.706, 1.165, 38.983]], "species": ["Ga", "Ga", "Ga", "Hf", "Hf", "Hf", "Hf", "N", "Hf", "Hf", "Hf", "Hf", "Ga", "Ga", "Ga", "N", "N", "N", "N", "N", "N", "N", "Ga", "Ga", "Ga", "Ga", "Ga", "Ga", "Ga", "N", "N", "N", "N", "N", "N", "N", "Ga", "Ga", "Ga", "Ga", "Ga", "Ga", "Ga", "N", "N", "N", "N", "N", "N", "N", "Ga", "Ga", "Ga", "Ga", "Ga", "Ga", "Ga", "N", "N", "N", "N", "N", "N", "N", "Ga", "Ga", "Ga", "Ga", "Ga", "Ga", "Ga", "N", "N", "N", "N", "N", "N", "N", "Ga", "Ga", "Ga", "Ga", "Ga", "Ga", "Ga", "N", "N", "N", "N", "N", "N", "N", "Ga", "Ga", "Ga", "Ga", "Ga", "Ga", "Ga", "N", "N", "N", "N", "N", "N", "N", "Ga", "Ga", "Ga", "Ga", "Ga", "Ga", "Ga", "Ga", "Ga", "N", "N", "N", "N", "Ga", "N", "Ga", "Ga", "Ga", "N", "Ga", "N", "Hf", "N", "N", "Ga", "Hf", "N", "N", "Hf", "N", "Hf", "N", "Hf", "Hf", "Ga", "Ga", "Ga", "Hf", "Hf", "Ga", "Ga", "Ga", "Hf", "Hf", "Hf", "Hf", "Hf", "Ga", "Ga", "Ga", "Hf", "Hf", "Hf", "Hf", "Hf", "Ga", "Ga", "Ga", "Hf", "Hf", "Hf", "Hf", "Hf"], "cartesian_positions_angstrom": [[-4.164, 4.266, -15.284], [-0.584, 1.491, -15.262], [-4.776, -0.227, -15.255], [-1.253, 4.53, -15.228], [-1.814, -1.168, -15.233], [-6.462, 2.17, -15.219], [-3.186, 1.853, -13.992], [-1.587, 6.444, -13.945], [-4.777, -2.762, -13.095], [-6.164, 0.212, -12.742], [-3.112, 5.238, -12.748], [-0.288, 0.078, -12.741], [-3.17, -0.554, -12.677], [-1.111, 3.053, -12.673], [-5.268, 3.03, -12.661], [-4.779, -2.76, -10.842], [-3.161, 5.504, -10.687], [-6.368, 0.031, -10.682], [-0.023, -0.011, -10.684], [-3.158, -0.032, -10.68], [-1.575, 2.8, -10.68], [-4.82, 2.755, -10.675], [-3.183, 1.84, -10.118], [-4.758, -0.951, -10.07], [-6.354, -3.647, -10.069], [-4.817, 4.602, -10.07], [-1.568, 4.599, -9.992], [-1.606, -0.939, -9.991], [-6.382, 1.863, -9.987], [-3.185, 1.842, -8.141], [-4.784, -0.927, -8.125], [-6.365, -3.68, -8.124], [-4.784, 4.611, -8.125], [-1.589, 4.607, -8.077], [-1.59, -0.924, -8.077], [-6.379, 1.843, -8.074], [-1.594, 2.75, -7.466], [-3.195, 0.01, -7.465], [-4.767, 2.766, -7.465], [-4.78, -2.76, -7.453], [-6.366, -0.003, -7.443], [-6.376, -5.512, -7.443], [-3.193, 5.519, -7.443], [-4.781, -2.761, -5.512], [-6.373, -0.001, -5.504], [-3.19, 0.002, -5.518], [-4.778, 2.764, -5.518], [0.0, 0.004, -5.504], [-1.593, 2.758, -5.518], [-3.19, 5.521, -5.505], [-6.376, -3.679, -4.863], [-1.592, 4.6, -4.866], [-4.779, -0.92, -4.863], [-6.373, 1.844, -4.866], [-1.596, -0.918, -4.866], [-3.187, 1.842, -4.866], [-4.782, 4.601, -4.863], [-6.377, -3.682, -2.917], [-1.594, 4.602, -2.917], [-4.783, -0.92, -2.917], [-6.377, 1.841, -2.917], [-1.594, -0.92, -2.917], [-3.188, 1.841, -2.917], [-4.783, 4.602, -2.917], [-4.783, -2.761, -2.277], [-6.377, 0.0, -2.277], [-3.188, 0.0, -2.277], [-4.783, 2.761, -2.277], [0.0, 0.0, -2.277], [-1.594, 2.761, -2.277], [-3.188, 5.522, -2.277], [-4.783, -2.761, -0.32], [-6.377, 0.0, -0.32], [-3.188, 0.0, -0.32], [-4.783, 2.761, -0.32], [0.0, 0.0, -0.32], [-1.594, 2.761, -0.32], [-3.188, 5.522, -0.32], [-6.377, -3.682, 0.32], [-1.594, 4.602, 0.32], [-4.783, -0.92, 0.32], [-6.377, 1.841, 0.32], [-1.594, -0.92, 0.32], [-3.188, 1.841, 0.32], [-4.783, 4.602, 0.32], [-6.377, -3.682, 2.277], [-1.594, 4.602, 2.277], [-4.783, -0.92, 2.277], [-6.377, 1.841, 2.277], [-1.594, -0.92, 2.277], [-3.188, 1.841, 2.277], [-4.783, 4.602, 2.277], [-4.783, -2.761, 2.917], [-6.377, 0.0, 2.917], [-3.188, 0.0, 2.917], [-4.783, 2.761, 2.917], [0.0, 0.0, 2.917], [-1.594, 2.761, 2.917], [-3.188, 5.522, 2.917], [-4.779, -2.785, 4.923], [-6.369, -0.034, 4.976], [-3.228, 0.018, 4.795], [-4.838, 2.816, 4.816], [-0.003, 0.001, 4.932], [-1.565, 2.733, 4.895], [-3.151, 5.571, 4.921], [-6.363, -3.697, 5.615], [-1.623, 4.547, 5.548], [-4.71, -0.96, 5.495], [-6.368, 1.842, 5.454], [-1.653, -0.826, 5.61], [-3.215, 1.842, 5.468], [-4.736, 4.64, 5.515], [-4.206, 2.522, 7.511], [-6.204, -0.195, 7.754], [-4.541, 4.506, 7.504], [-4.536, -1.041, 7.552], [-1.459, 4.388, 7.604], [-6.241, -3.798, 7.681], [-6.058, -5.622, 8.225], [-6.112, 1.72, 7.589], [-2.675, -0.134, 7.84], [-4.528, -2.891, 8.3], [-2.97, 5.286, 8.409], [-3.09, 1.595, 8.855], [-1.381, 2.606, 8.642], [-1.154, -1.076, 8.937], [-4.73, 1.317, 10.203], [-3.066, 4.867, 10.335], [-1.001, 2.98, 10.458], [-3.336, -3.436, 10.628], [-2.15, 6.802, 10.942], [-4.646, -0.493, 10.995], [-6.612, 2.079, 10.859], [-5.596, -2.26, 11.296], [-3.938, 2.03, 11.941], [-2.402, 3.527, 11.816], [-1.676, -0.462, 12.316], [-3.673, 0.037, 12.779], [-5.866, 2.684, 12.751], [-0.831, 1.126, 13.154], [-6.831, -0.176, 13.086], [-3.364, -3.015, 13.162], [-1.086, -1.612, 14.089], [-5.826, -2.481, 14.269], [-5.8, -5.146, 15.509], [-3.591, -1.138, 15.584], [-1.702, 4.304, 15.587], [-5.75, 0.755, 15.575], [-4.642, 4.117, 15.675], [-2.337, 1.435, 15.713], [-1.095, -1.566, 16.967], [-5.823, -2.544, 16.987], [-6.742, -0.055, 18.258], [-3.272, -2.985, 18.344], [-1.158, 1.012, 18.345], [-6.223, 2.762, 18.289], [-2.684, 3.448, 18.301], [-3.862, 0.074, 18.323], [-1.059, -1.604, 19.692], [-5.852, -2.494, 19.7], [-5.764, -5.146, 21.034], [-3.604, -1.13, 21.054], [-1.791, 4.255, 21.059], [-5.809, 0.748, 21.034], [-4.637, 4.095, 21.066], [-2.318, 1.414, 21.069], [-1.068, -1.584, 22.513], [-5.844, -2.526, 22.348]]}, "structure_relaxed_in_r2scan": {"lattice_angstrom": [[-1.594, 8.284, 0.0], [-6.377, -5.523, 0.0], [3.681, 1.189, 38.909]], "species": ["Ga", "Ga", "Ga", "Hf", "Hf", "Hf", "Hf", "N", "Hf", "Hf", "Hf", "Hf", "Ga", "Ga", "Ga", "N", "N", "N", "N", "N", "N", "N", "Ga", "Ga", "Ga", "Ga", "Ga", "Ga", "Ga", "N", "N", "N", "N", "N", "N", "N", "Ga", "Ga", "Ga", "Ga", "Ga", "Ga", "Ga", "N", "N", "N", "N", "N", "N", "N", "Ga", "Ga", "Ga", "Ga", "Ga", "Ga", "Ga", "N", "N", "N", "N", "N", "N", "N", "Ga", "Ga", "Ga", "Ga", "Ga", "Ga", "Ga", "N", "N", "N", "N", "N", "N", "N", "Ga", "Ga", "Ga", "Ga", "Ga", "Ga", "Ga", "N", "N", "N", "N", "N", "N", "N", "Ga", "Ga", "Ga", "Ga", "Ga", "Ga", "Ga", "N", "N", "N", "N", "N", "N", "N", "Ga", "Ga", "Ga", "Ga", "Ga", "Ga", "Ga", "Ga", "Ga", "N", "N", "N", "N", "Ga", "N", "Ga", "Ga", "Ga", "N", "Ga", "N", "Hf", "N", "N", "Ga", "Hf", "N", "N", "Hf", "N", "Hf", "N", "Hf", "Hf", "Ga", "Ga", "Ga", "Hf", "Hf", "Ga", "Ga", "Ga", "Hf", "Hf", "Hf", "Hf", "Hf", "Ga", "Ga", "Ga", "Hf", "Hf", "Hf", "Hf", "Hf", "Ga", "Ga", "Ga", "Hf", "Hf", "Hf", "Hf", "Hf"], "cartesian_positions_angstrom": [[-4.173, 4.288, -15.309], [-0.597, 1.485, -15.307], [-4.802, -0.218, -15.303], [-1.218, 4.48, -15.257], [-1.91, -1.164, -15.274], [-6.447, 2.243, -15.245], [-3.19, 1.87, -13.95], [-1.58, 6.454, -13.865], [-4.788, -2.758, -13.32], [-6.124, 0.251, -12.751], [-3.086, 5.238, -12.756], [-0.332, 0.086, -12.753], [-3.213, -0.54, -12.66], [-1.106, 3.039, -12.651], [-5.265, 3.057, -12.649], [-4.782, -2.764, -10.807], [-3.164, 5.51, -10.697], [-6.379, 0.027, -10.699], [-0.021, -0.014, -10.699], [-3.172, -0.038, -10.654], [-1.568, 2.795, -10.657], [-4.826, 2.766, -10.657], [-3.189, 1.841, -10.148], [-4.773, -0.967, -10.082], [-6.342, -3.651, -10.08], [-4.824, 4.616, -10.081], [-1.572, 4.596, -10.003], [-1.611, -0.936, -10.004], [-6.384, 1.863, -10.001], [-3.188, 1.841, -8.143], [-4.793, -0.928, -8.111], [-6.366, -3.688, -8.11], [-4.783, 4.613, -8.111], [-1.592, 4.61, -8.071], [-1.588, -0.926, -8.071], [-6.385, 1.837, -8.07], [-1.597, 2.747, -7.48], [-3.199, 0.009, -7.482], [-4.769, 2.765, -7.48], [-4.782, -2.762, -7.458], [-6.37, -0.005, -7.444], [-6.377, -5.516, -7.443], [-3.194, 5.518, -7.444], [-4.782, -2.762, -5.506], [-6.374, -0.002, -5.497], [-3.19, 0.001, -5.519], [-4.78, 2.762, -5.519], [-0.0, 0.002, -5.497], [-1.594, 2.758, -5.519], [-3.19, 5.52, -5.498], [-6.379, -3.679, -4.869], [-1.594, 4.597, -4.87], [-4.779, -0.921, -4.869], [-6.373, 1.843, -4.87], [-1.598, -0.919, -4.87], [-3.188, 1.84, -4.875], [-4.784, 4.598, -4.869], [-6.377, -3.682, -2.917], [-1.594, 4.602, -2.917], [-4.783, -0.92, -2.917], [-6.377, 1.841, -2.917], [-1.594, -0.92, -2.917], [-3.188, 1.841, -2.917], [-4.783, 4.602, -2.917], [-4.783, -2.761, -2.277], [-6.377, 0.0, -2.277], [-3.188, 0.0, -2.277], [-4.783, 2.761, -2.277], [0.0, 0.0, -2.277], [-1.594, 2.761, -2.277], [-3.188, 5.522, -2.277], [-4.783, -2.761, -0.32], [-6.377, 0.0, -0.32], [-3.188, 0.0, -0.32], [-4.783, 2.761, -0.32], [0.0, 0.0, -0.32], [-1.594, 2.761, -0.32], [-3.188, 5.522, -0.32], [-6.377, -3.682, 0.32], [-1.594, 4.602, 0.32], [-4.783, -0.92, 0.32], [-6.377, 1.841, 0.32], [-1.594, -0.92, 0.32], [-3.188, 1.841, 0.32], [-4.783, 4.602, 0.32], [-6.377, -3.682, 2.277], [-1.594, 4.602, 2.277], [-4.783, -0.92, 2.277], [-6.377, 1.841, 2.277], [-1.594, -0.92, 2.277], [-3.188, 1.841, 2.277], [-4.783, 4.602, 2.277], [-4.783, -2.761, 2.917], [-6.377, 0.0, 2.917], [-3.188, 0.0, 2.917], [-4.783, 2.761, 2.917], [0.0, 0.0, 2.917], [-1.594, 2.761, 2.917], [-3.188, 5.522, 2.917], [-4.77, -2.795, 4.919], [-6.354, -0.035, 4.953], [-3.221, 0.019, 4.782], [-4.839, 2.811, 4.799], [0.01, -0.01, 4.92], [-1.538, 2.728, 4.886], [-3.14, 5.558, 4.913], [-6.345, -3.727, 5.643], [-1.596, 4.542, 5.55], [-4.698, -0.965, 5.496], [-6.359, 1.837, 5.485], [-1.645, -0.826, 5.603], [-3.197, 1.849, 5.448], [-4.723, 4.624, 5.514], [-4.163, 2.518, 7.465], [-6.165, -0.195, 7.786], [-4.524, 4.495, 7.497], [-4.504, -1.048, 7.526], [-1.425, 4.398, 7.591], [-6.196, -3.828, 7.713], [-5.889, -5.61, 8.497], [-6.07, 1.715, 7.559], [-2.624, -0.158, 7.82], [-4.514, -2.886, 8.279], [-2.953, 5.3, 8.378], [-3.069, 1.575, 8.811], [-1.361, 2.594, 8.614], [-1.17, -1.062, 8.862], [-4.759, 1.373, 10.086], [-3.068, 4.935, 10.315], [-1.063, 2.957, 10.45], [-3.324, -3.355, 10.615], [-2.201, 6.883, 10.875], [-4.74, -0.427, 10.903], [-6.699, 2.244, 10.512], [-5.619, -2.216, 11.22], [-4.065, 2.129, 11.84], [-2.434, 3.566, 11.803], [-1.793, -0.446, 12.229], [-3.753, 0.136, 12.741], [-5.946, 2.787, 12.659], [-0.842, 1.141, 12.992], [-6.913, -0.098, 13.009], [-3.487, -2.911, 13.133], [-1.164, -1.545, 14.004], [-5.961, -2.401, 14.122], [-5.829, -5.128, 15.403], [-3.68, -1.106, 15.467], [-1.79, 4.331, 15.498], [-5.808, 0.787, 15.476], [-4.702, 4.136, 15.564], [-2.341, 1.451, 15.604], [-1.155, -1.542, 16.86], [-5.877, -2.519, 16.895], [-6.771, -0.027, 18.178], [-3.345, -2.965, 18.236], [-1.23, 1.053, 18.257], [-6.289, 2.806, 18.221], [-2.757, 3.464, 18.242], [-3.917, 0.094, 18.242], [-1.114, -1.57, 19.564], [-5.905, -2.487, 19.611], [-5.789, -5.125, 20.965], [-3.656, -1.096, 20.965], [-1.844, 4.269, 20.968], [-5.852, 0.781, 20.926], [-4.67, 4.1, 20.932], [-2.372, 1.436, 20.954], [-1.103, -1.561, 22.391], [-5.892, -2.488, 22.291]]}}], "notes_on_the_results": {"notes": ["in cell 1 one or more of the contact's atoms have at least four N neighbours, as in their nitride, which the mixed layer's thickness can miss; the barrier is that of this reacted interface", "in its cell the two crystals have mixed, so the interface isn't abrupt: the barrier there is that of the mixed layer found, and not of the contact's own crystal and face, and the interface energy includes the heat of that reaction, as far as this thin cell and short search let it go", "the search could add or remove atoms at the chemical potentials given, as if from a reservoir, and the interface energy includes what that gained; had the two crystals been their only source, with pure elements left over, the same cells would give 0.81 J/m², or less if those elements reacted in turn"]}, "run_times": ["structure search with the learned potential PET-MAD (169 atoms): 774 s on 16 vCPUs (AMD EPYC).", "r²SCAN relaxation in our DFT code (169 atoms): 383 s on 16 vCPUs (Intel Xeon).", "r²SCAN single point in our DFT code (169 atoms): 1,680 s on 16 vCPUs (AMD EPYC)."]}